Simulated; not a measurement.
{"property": "migration barrier of a dopant or an impurity", "host": "Cu2O", "host_structure": "cuprite", "guest": "Cl", "defect": "interstitial Cl", "charge": -1, "unpaired_electrons": 0, "choice_of_charge": "A rough first look in r²SCAN tried the charges +1 and −1. This one was taken as the lowest of those over part of the gap. It needn't be the stable one at a given Fermi level.", "definition": "The highest point of the lowest path that was found on which the guest can travel without end in at least one direction, counted from the defect's lowest form (a form is a relaxed local minimum), at a fixed charge and spin. As for diffusion in equilibrium, the path needn't pass through that form, though a guest that starts there has to get out of it first. The guest may take a host atom's site while that atom stays beside it (within 3.3 Å for the lowest form, unless the path has a lower one, and about 4.7 Å on the way, or 0.3 Å more in the larger cell). It leaves out the energy to form the defect, and any trapping at others.", "method": "Plane-wave PAW DFT in our DFT code, on the host's r²SCAN lattice, with the supercell fixed and all atoms free. Forms were relaxed from many starts and joined by climbing-image elastic bands, in r²SCAN at 420 eV, in 96 sites with one mean-value k-point. The search then went on from its low forms and hops in 192 sites with one mean-value k-point. In all it took 177 relaxations and 151 bands in r²SCAN. r²SCAN's barrier is from single points on the deciding structures, at 520 eV with 2×2×2 k-points. HSE06's adds to each of those the change from r²SCAN to HSE06 in the 96-site cell, where both relaxed the forms and the bands. HSE06 had no search of its own. The barrier has no spin polarisation. Single points at 420 eV, with the searches' k-points, then tested the lowest form and the highest saddle against r²SCAN's triplet and, if that lay under 2.5 eV above, against a start with opposite spins. Warnings about magnetism can come from those. A charged cell has a uniform background, and no correction, which would nearly cancel in a barrier. There is no zero-point, thermal, spin–orbit or added dispersion term.", "known_errors": "Against measured barriers of interstitials, r²SCAN missed 13 in covalent semiconductors, mostly silicon, by 0.11 eV on average (at worst 0.75 too low); 5 of H, Li and He in TiO₂, SnO₂ and In₂O₃ by 0.42 eV on average (at worst 1.15 too low); and 10 loosely measured ones, most in nitrides, by 0.43 eV on average (at worst 1.15 too low). HSE06 did about as well. None was of a halogen or in HfO₂, ZrO₂ or Al₂O₃, and a measured barrier can include trapping or be along a harder direction. The search can miss a lower form or path. A second one, with other random starts and twice the effort, moved 3 of 97 barriers by over 0.1 eV. VASP, on the same structures, came within 0.02 eV of 18 r²SCAN barriers of closed-shell defects in hosts with a gap, on average, and 0.11 at worst.", "doubts": ["Some of these results are doubtful; see the notes after them."], "migration_barrier_eV": {"r2SCAN": 0.12, "HSE06": null}, "r2SCAN_barrier_is_for_travel": "in all three dimensions", "why_null": {"HSE06": "In the smaller cell the highest point of its hop was an end that had to be held in place, so HSE06's change wasn't taken at a saddle. The lowest form slid away in the smaller cell, where HSE06's change is taken."}, "directions": {"about": "These are r²SCAN's as relaxed, and those by extent count from form A. Directions and planes are in the conventional cell, and stand for their equivalents, which together may span more dimensions than one path does. All but the lowest had a lighter search, and so are upper bounds.", "r2SCAN_barriers_by_extent_of_travel_eV": {"in all three dimensions": 0.11}}, "path": {"about": "Structures and energies here are r²SCAN's as relaxed, before the final single points, and energies count from form A. A letter stands for all of a form's copies by symmetry, and a hop may be taken either way. Up to five of the lowest forms are listed, with those on the path. Other atoms than those named may lie well off their sites.", "forms": {"A": {"r2SCAN_energy_eV": 0.0, "is": "Cl between the sites. Nearest to the guest are 4 Cu at 2.32 Å and 2 O at 2.76 Å."}, "B": {"r2SCAN_energy_eV": 0.0, "is": "Cl between the sites. Nearest to the guest are 1 Cu at 2.21 Å, 2 Cu at 2.48 Å and 2 Cu at 2.71 to 2.75 Å."}, "C": {"r2SCAN_energy_eV": 0.34, "is": "Cl between the sites, with a displaced O atom 3.1 Å from it. Nearest to the guest are 3 Cu at 2.29 to 2.43 Å, 3 Cu at 2.65 to 2.73 Å and 1 O at 2.80 Å."}, "D": {"r2SCAN_energy_eV": 0.42, "is": "Cl between the sites, with a displaced O atom 3.0 Å from it. Nearest to the guest are 4 Cu at 2.26 to 2.53 Å, 1 Cu at 2.80 Å and 1 O at 2.82 Å."}}, "hops": [{"hop": 1, "between": ["A", "A"], "largest_moves": "Cl by 2.1 Å", "r2SCAN_energies_along_it_eV": [0.01, 0.02, 0.03, 0.06, 0.1, 0.11, 0.09, 0.04, 0.03, 0.0], "is_the_highest": true}], "a_sequence_of_hops_that_repeats": [1], "at_the_highest_saddle": "Nearest to the guest are 2 Cu at 2.28 Å, 4 Cu at 2.65 to 2.67 Å and 4 O at 2.78 Å."}, "other_spins_with_energies_over_this_lowest_form": [{"unpaired_electrons": 2, "lowest_form_eV": {"r2SCAN_in_the_smaller_cell": 0.5}, "top_of_its_path_eV": {"r2SCAN_in_the_smaller_cell": 0.82}}], "r2SCAN_as_relaxed_by_sites_in_the_supercell_eV": {"96": 0.05, "192": 0.11}, "structures": {"about": "The cells are the host's r²SCAN ones. The atoms are those within 4.5 Å of the guest, in Å from it, as r²SCAN relaxed them. The saddle needn't lie beside the lowest form.", "space_group": "Pn-3m (224)", "conventional_cell_ang": [[4.246, 0.0, 0.0], [0.0, 4.246, 0.0], [0.0, 0.0, 4.246]], "supercell_ang": [[8.491, 8.491, 8.491], [-8.491, 8.491, -8.491], [-8.491, 8.491, 8.491]], "lowest_form": ["Cl 0.00 0.00 0.00", "Cu -1.16 -1.65 -1.14", "Cu 1.17 1.65 -1.14", "Cu -1.14 1.64 1.18", "Cu 1.15 -1.64 1.18", "O 0.01 2.76 0.03", "O 0.00 -2.76 0.03", "O -2.10 -0.23 -2.09", "O 2.11 0.23 -2.09", "O -2.10 0.22 2.12", "O 2.10 -0.22 2.12", "Cu -1.10 0.95 -3.11", "Cu 1.10 -0.94 -3.11", "Cu -3.12 0.94 -1.09", "Cu 3.13 -0.94 -1.09", "Cu -3.12 -0.95 1.12", "Cu 3.12 0.95 1.12", "Cu -1.10 -0.95 3.15", "Cu 1.10 0.95 3.15", "Cu -1.12 3.57 -1.10", "Cu 1.12 -3.58 -1.11", "Cu -1.13 -3.58 1.16", "Cu 1.13 3.58 1.16"], "highest_saddle": ["Cl 0.00 0.00 0.00", "Cu -1.61 1.61 -0.02", "Cu 1.61 -1.61 -0.02", "Cu 1.38 0.94 2.05", "Cu -1.38 -0.94 2.05", "Cu 0.94 1.37 -2.08", "Cu -0.95 -1.37 -2.08", "O 2.53 -0.23 1.11", "O -2.54 0.23 1.11", "O -0.23 2.52 -1.15", "O 0.23 -2.52 -1.15", "Cu 0.97 3.39 -0.08", "Cu -0.97 -3.39 -0.08", "Cu 3.40 0.97 0.04", "Cu -3.40 -0.97 0.04", "O 0.10 2.05 2.89", "O -0.10 -2.05 2.89", "O 2.06 0.10 -2.92", "O -2.06 -0.10 -2.92", "Cu -1.05 3.21 2.00", "Cu 1.04 -3.22 2.00", "Cu 3.22 -1.05 -2.04", "Cu -3.23 1.05 -2.04", "Cu 0.97 -1.09 4.03", "Cu -0.97 1.08 4.03", "Cu -1.09 0.97 -4.07", "Cu 1.09 -0.97 -4.07", "Cu 3.49 -1.26 2.21", "Cu -3.49 1.26 2.21", "Cu -1.26 3.48 -2.25", "Cu 1.25 -3.49 -2.25"]}, "notes_on_the_results": {"doubts": ["The lowest form's or the saddle's largest moves, in the smaller cell and then in HSE06, add up to over 0.8 Å, so HSE06's value is less sure."]}, "warnings_in_any_run_including_those_set_aside": {"cutoff_below_recommended": "The cutoff of 420 eV is below the recommended 500 eV.", "neb_end_point": "The first end point has a residual force of 0.336 eV/Å, so the barrier from this end point is underestimated.", "barrier_in_doubt": "The path is highest at an end point, so it has no barrier, to the accuracy of force_tolerance.", "lost_moment": "An atom or the cell lost its initial magnetic moment.", "changed_spin": "The magnetic moment of an atom or the cell changed by 0.1 Bohr magnetons between two SCF runs.", "neb_electronic_states": "The barrier may be based on energies from two different electronic states."}, "run_times": ["a first look at one charge, with several r²SCAN relaxations side by side, in our DFT code (97 atoms): 430 s on 16 vCPUs (AMD EPYC).", "a stretch of the search, which is many r²SCAN relaxations and elastic bands, in our DFT code, 14 runs (97 to 193 atoms): 2,332 to 7,087 s each on 16 vCPUs (AMD EPYC, Intel Xeon).", "r²SCAN single point, in our DFT code, 6 runs (97 atoms): 14 to 61 s each on 16 vCPUs (AMD EPYC, Intel Xeon).", "r²SCAN single point, at the higher cutoff and on the finer mesh, in our DFT code, 5 runs (193 atoms): 302 to 368 s each on 16 vCPUs (AMD EPYC).", "relaxations in r²SCAN and then in HSE06, in our DFT code (97 atoms): 193 s on 16 vCPUs (AMD EPYC).", "elastic bands in r²SCAN and then in HSE06, with their ends' relaxations, in our DFT code, 4 runs (97 atoms): 1,564 to 2,139 s each on 16 vCPUs (AMD EPYC).", "HSE06 single point, in our DFT code (97 atoms): 162 s on 16 vCPUs (AMD EPYC).", "r²SCAN single points that test a closed shell against spin-polarised states, in our DFT code (193 atoms): 801 s on 16 vCPUs (AMD EPYC).", "r²SCAN and HSE06 single points that test a closed shell against spin-polarised states, in our DFT code, 2 runs (97 atoms): 815 to 1,001 s each on 16 vCPUs (AMD EPYC)."]}